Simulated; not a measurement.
{"formula": "Cs2AgI5", "space_group": "Fmmm", "property": "orbital make-up of the electronic states", "method": {"name": "r²SCAN+rVV10, with Löwdin's projections of the states", "program": "our DFT code", "known_error": "In our tests on 61 crystals, our DFT code and VASP agreed within 0.05 eV on a centre and 1 point on a share nine times in ten, but another choice of orbitals often changes a share by 10 to 60% of itself, and typically moves a centre by 0.1 eV, or by 0.3 for an early metal's d and 0.7 for a metal's p."}, "notes": ["Our DFT code projects the states on free atoms' orbitals, made orthogonal by Löwdin's method, and our own script averages over energy, so counts and shares are approximate.", "A shell's centre is the mean energy of the middle 80% of its filled states, over all its element's atoms, and its marks are the means around their 10% and 90% points. Its count includes its share of the bonds, so a formally empty shell has one too.", "Energies are from the valence-band top, and states are counted down to −12 eV, or −17 for Cs 5p and I 5p. A shell may have gaps between its marks, so its centre is a mean and needn't be a level. Weight in a distant band can pull a mark far out, and the centre too.", "The shares of the highest filled and the lowest empty state are means over any states that are degenerate with them. Those within 0.3 eV can differ, since a flatter band nearby can outweigh that state.", "The rest of the states lies in shells that aren't named, such as most elements' outer s, or in no orbital, as between the atoms. Most metals' empty p shells aren't projected on, so their neighbours' counts and shares take in part of that weight.", "The empty d shell of Cs isn't projected on, so the other atoms' shares take in part of that weight.", "These states are calculated without spin–orbit coupling, which would split Cs 5p and I 5p.", "The remaining notes are on the crystal's structure and ground state.", "The gap of a halide in r²SCAN+rVV10 is typically 25 to 35% too narrow, by our tests."], "values": {"filled_shells": {"Cs 5p": {"electrons_per_atom": 6.0, "centre_eV": -7.9, "lower_mark_eV": -8.1, "upper_mark_eV": -7.8}, "Ag 4d": {"electrons_per_atom": 9.8, "centre_eV": -3.19, "lower_mark_eV": -4.1, "upper_mark_eV": -1.7}, "I 5p": {"electrons_per_atom": 5.4, "centre_eV": -1.75, "lower_mark_eV": -3.8, "upper_mark_eV": -0.7}}, "shares_within_0.3_eV_of_the_valence_band_top_percent": {"I 5p": 76, "Ag 4d": 16, "the rest": 8}, "shares_within_0.3_eV_of_the_conduction_band_bottom_percent": {"I 5p": 90, "Ag 4d": 2, "the rest": 8}, "shares_of_the_highest_filled_state_percent": {"I 5p": 75, "Ag 4d": 17, "the rest": 8}, "shares_of_the_lowest_empty_state_percent": {"I 5p": 92, "the rest": 8}}, "structure": {"cell": {"a": 9.027, "b": 12.275, "c": 13.199}, "sites": [["Cs", "8f", 0.25, 0.25, 0.25], ["Ag", "4a", 0, 0, 0], ["I", "4b", 0, 0, 0.5], ["I", "8h", 0, 0.2576, 0], ["I", "8i", 0, 0, 0.201]], "relaxed_in": "r²SCAN+rVV10", "starting_structure": "a calculated one from the Alexandria database"}, "ground_state": {"method": "r²SCAN+rVV10", "program": "our DFT code", "energy_above_hull_meV_per_atom": 38, "magnetic_order": "none"}, "notes_on_the_results": {"notes": ["The highest energy at which Cs 5p holds most of the states is −7.72 eV, and the next band begins 3.20 eV above that."]}, "run_times": {"this_property": ["Our DFT code, r²SCAN+rVV10 single point with density of states (8 atoms, 4×4×4 k-mesh, 9×9×9 k-mesh for the density of states): 20 s on 16 vCPUs (AMD EPYC)."]}}